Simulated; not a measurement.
{"formula": "CuGaTeSe", "space_group": "Cc", "property": "Pockels effect", "method": {"name": "r²SCAN perturbation theory for χ⁽²⁾, the Raman tensors and the Born charges, and r²SCAN+rVV10 finite displacements for the vibrations at Γ, in a clamped cell at 0 K and at low optical frequency", "program": "The DFT code, with our own scripts for combining those by Veithen, Gonze and Ghosez's formula", "known_error": "The error of these figures isn't known, since our tests against measurement counted no such run."}, "notes": ["Copper's filled 3d levels lie too high in r²SCAN, which often makes the gap far too narrow, so the electrons' response may be several times too large.", "The values leave out spin–orbit coupling.", "The remaining notes are on the crystal's structure and ground state.", "r²SCAN+rVV10 puts Cu's and Ag's filled d levels too high, so such a compound's gap is typically 0.6 to 1.1 eV too narrow, and can close."], "caution": "Some of these results are doubtful; see the notes after them.", "values": {"largest_r_pm_per_V": null, "largest_n3r_pm_per_V": null, "largest_n3r_over_the_permittivity_along_the_field_pm_per_V": null}, "structure": {"cell": {"a": 8.189, "b": 8.187, "c": 7.026, "beta": 125.01}, "sites": [["Cu", "4a", 0, 0.138, 0], ["Ga", "4a", 0.0242, 0.3854, 0.4995], ["Te", "4a", 0.1337, 0.1195, 0.7503], ["Se", "4a", 0.1417, 0.3725, 0.2492]], "relaxed_in": "r²SCAN+rVV10", "starting_structure": "a calculated one from the Open Quantum Materials Database"}, "ground_state": {"method": "r²SCAN+rVV10", "program": "dft", "energy_above_hull_meV_per_atom": 14, "magnetic_order": "none"}, "notes_on_the_results": {"notes": ["This run failed a check, so its figures are only in these notes, as calculated, and aren't given as values. In r²SCAN+rVV10 the least direct gap is only 0.67 eV, under our limit of 0.7 eV, below which a response of third order depends strongly on the gap, and may not be converged.", "The electrons' response keeps r²SCAN's own gap, which is about 0.7 eV on its k-mesh, though a mesh can miss the band edges. The cell is clamped, as above its acoustic resonances, so the part that a piezoelectric strain adds is left out.", "r in pm/V, with its electrons' and its ions' parts in brackets, and x along a, y along b and z normal to both: r₄₂ = −4.96 (−4.66, −0.30), r₂₃ = −4.94 (−4.76, −0.18), r₅₁ = +4.88 (+4.55, +0.33), r₁₃ = +4.84 (+4.67, +0.17), r₅₃ = +1.62 (+1.10, +0.53), r₃₁ = +0.98 (+1.18, −0.20), and the other independent entries are smaller.", "The largest coefficient for any polarisation of the light and direction of the field is 7.11 pm/V, for light polarised at θ = 53° from z and φ = 0° from x, and a field at θ = 49° from z and φ = 0° from x. The clamped permittivity along that field is 12.7.", "Of that coefficient, taken as positive, the electrons give +6.41 pm/V and the ions +0.70. The ions' largest parts come from the vibrations at 197 cm⁻¹ (+0.83 pm/V, with its kinetic energy 51% on Se and 38% on Cu), 207 cm⁻¹ (−0.56 pm/V, with 52% on Ga and 39% on Te) and 80 cm⁻¹ (+0.27 pm/V, with 36% on Cu, 25% on Ga, 23% on Te and 16% on Se).", "The electrons' refractive index n at low frequency is 3.224 for light polarised at θ = 57° from z and φ = 0° from x; 3.253 along b; 3.311 at θ = 33° from z and φ = 180° from x (x lies along a, and z is normal to a and b). A field E changes the refractive index n by −n³rE/2.", "The product n³r reaches 238 pm/V, for about the same light and field as r.", "The ratio of n³r to the clamped permittivity along the field reaches 18.9 pm/V, for about the same light and field as r."]}, "run_times": {"this_property": ["r²SCAN DFPT Raman tensors and χ⁽²⁾ with their ground state (8 atoms, 4×4×4 k-mesh, 567-point k-mesh for the density and further k-points of its own for the field's response): 20 min on 16 vCPUs (AMD EPYC).", "r²SCAN+rVV10 finite-difference Γ-point phonons with their ground state (8 atoms, 200 k-points): 3.0 min on 16 vCPUs (AMD EPYC).", "r²SCAN DFPT permittivity and Born charges with their ground state (8 atoms, 200 k-points, further k-points of its own for the field's response): 4.3 min on 16 vCPUs (AMD EPYC).", "Together these used 7.4 vCPU-hours."]}}